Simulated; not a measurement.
{"formula": "BeSnAs2", "space_group": "I-42d", "property": "self-trapping of a carrier as a small polaron", "of": {"carrier": "hole"}, "method": {"name": "r²SCAN supercell at one k-point, searched from several distortions in PBEsol, with the carrier's self-interaction avoided by taking its energy from an orbital of the distorted, neutral cell and its forces from a run with a twentieth of it", "program": "VASP 6.6.1, with our DFT code for the permittivities", "known_error": "In 34 cases in oxides and halides, of which only three were free holes, it agreed with measurement on whether a carrier traps itself."}, "notes": ["A starting distortion around a single atom was calculated for As and Sn, and for no other element.", "The values leave out spin–orbit coupling.", "The remaining notes are on the crystal's structure and ground state.", "With spin–orbit coupling a gap in r²SCAN is usually too narrow, so it needn't be nearer the real one than the gap without."], "structure": {"cell": {"a": 5.613, "c": 11.295}, "sites": [["Be", "4a", 0, 0, 0], ["Sn", "4b", 0, 0, 0.5], ["As", "8d", 0.1974, 0.25, 0.125]], "relaxed_in": "r²SCAN", "starting_structure": "a calculated one from the Materials Project"}, "values": {"trapping_energy_eV": 0.0}, "ground_state": {"method": "r²SCAN", "program": "our DFT code", "energy_above_hull_meV_per_atom": 0, "magnetic_order": "none"}, "notes_on_the_results": {"notes": ["The supercell has 48 atoms, and its images lie 10.5 Å apart. In that cell, at one mean-value k-point, away from Γ, VASP relaxed two starting distortions with PBEsol, in which none bound the hole, and then the likeliest of them with r²SCAN. In r²SCAN, at that k-point, the undistorted cell's highest filled orbital is 70% on As, 17% on Sn and 12% on Be, counting only what lies within spheres about the atoms.", "No self-trapped hole was found. From the likeliest starting structure it spread too far to count as localised in both functionals, even when the forces that it exerts on the atoms were artificially increased. So the trapping energy is given as 0. A large polaron, wider than the cell, isn't ruled out.", "The remaining notes are on the crystal's structure and ground state.", "At its size, the gap in r²SCAN is typically 20 to 40% too narrow, by our tests, and can be under half the real one."]}, "run_times": {"this_property": ["Our DFT code, r²SCAN single point (8 atoms, 75 k-points): 9 s on 4 vCPUs (Intel Xeon Platinum 8375C).", "Our DFT code, r²SCAN DFPT Γ-point phonons, permittivity and Born charges with their ground state (8 atoms, 147 k-points, 8×8×8 k-mesh for the density and further k-points of its own for the field's response): 5.8 min on 4 vCPUs (Intel Xeon Platinum 8375C)."]}}